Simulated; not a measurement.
{"formula": "Co3RuSb8", "space_group": "P2/m", "property": "Mössbauer parameters", "of": {"nucleus": "121Sb"}, "method": {"name": "r²SCAN", "program": "dft", "known_error": "In our tests its isomer shifts missed 16 measured ones by 0.5 mm/s on average, and its quadrupole couplings missed 83 measured ones of various elements, three of them Sb's, by 10% in the median."}, "notes": ["The parameters are for atoms at rest. Velocities are for the γ ray of 37.13 keV. The coupling is eQVzz, for the ground level's tabulated quadrupole moment Q of −543 mb (Stone, IAEA, INDC(NDS)-0833, 2021). A site's number counts its element's sites in the structure's order.", "The isomer shift is against InSb, from the density at the nucleus by a straight line that is fitted to the measured shifts of 16 sites. In our tests that line put InSb itself at +0.47 mm/s, and not at zero. How well it ranks similar crystals hasn't been tested.", "Spin–orbit coupling is left out, which can move the gradients at and beside Sb. In our tests it moved some heavy elements' by next to nothing, and Bi's in Bi₂Se₃ by over half.", "The remaining notes are on the crystal's structure and ground state.", "r²SCAN puts the magnetic metals Cr, Fe and Co too low in energy beside many of their compounds, so one that has been made can seem unstable, most of all where that element is among its competing phases."], "structure": {"cell": {"a": 5.701, "b": 3.324, "c": 12.951, "beta": 90.1}, "sites": [["Co", "1a", 0, 0, 0], ["Co", "2n", 0.4975, 0.5, 0.7542], ["Ru", "1c", 0, 0, 0.5], ["Sb", "2m", 0.199, 0, 0.1771], ["Sb", "2m", 0.1991, 0, 0.6847], ["Sb", "2n", 0.3011, 0.5, 0.9307], ["Sb", "2n", 0.3178, 0.5, 0.4242]], "relaxed_in": "r²SCAN", "starting_structure": "a calculated one, made by putting other elements into a structure from the Materials Project or the Crystallography Open Database and relaxing it with the learned potential PET-OMat"}, "values": {"sites": {"Sb1": {"isomer_shift_mm_per_s": -0.36, "quadrupole_coupling_mm_per_s": 8.89, "Vzz_1e21_V_per_m2": -20.3, "asymmetry": 0.46, "Vzz_axis": "at 15° to its shortest bond (to Co)"}, "Sb2": {"isomer_shift_mm_per_s": -0.3, "quadrupole_coupling_mm_per_s": 10.34, "Vzz_1e21_V_per_m2": -23.6, "asymmetry": 0.32, "Vzz_axis": "towards a neighbouring Ru"}, "Sb3": {"isomer_shift_mm_per_s": -0.36, "quadrupole_coupling_mm_per_s": 8.99, "Vzz_1e21_V_per_m2": -20.5, "asymmetry": 0.37, "Vzz_axis": "at 15° to its shortest bond (to Co)"}, "Sb4": {"isomer_shift_mm_per_s": -0.13, "quadrupole_coupling_mm_per_s": 9.67, "Vzz_1e21_V_per_m2": -22.1, "asymmetry": 0.59, "Vzz_axis": "at 19° to its shortest bond (to Co)"}}, "mean_isomer_shift_mm_per_s": -0.29}, "ground_state": {"method": "r²SCAN", "program": "dft", "energy_above_hull_meV_per_atom": 43, "magnetic_order": "none"}, "notes_on_the_results": {"notes": ["By Löwdin's projections, Sb2's valence shell holds 1.69 s and 3.30 p electrons, of which the p orbital along the axis of Vzz holds 1.23 electrons, and the two across it 1.03 each on average; Sb3's valence shell holds 1.71 s and 3.33 p electrons, of which the p orbital along the axis of Vzz holds 1.24 electrons, and the two across it 1.05 each on average; Sb4's valence shell holds 1.66 s and 3.26 p electrons, of which the p orbital along the axis of Vzz holds 1.22 electrons, and the two across it 1.02 each on average. These counts move charge from anions to cations, so they compare only between sites with like neighbours, and to about 0.03 electron. In our tests such counts followed large changes of a gradient, but not always those of about 10%. In a few test crystals an s electron was worth about −19 mm/s of shift, and a p electron +1."]}, "run_times": {"this_property": ["r²SCAN single point with electric field gradients, 2 runs (12 atoms): 13 s (360 k-points) and 39 s (768 k-points) on 16 vCPUs.", "r²SCAN single point (12 atoms, 360 k-points): 25 s on 16 vCPUs (AMD EPYC).", "Together these used 21 vCPU-minutes."]}}